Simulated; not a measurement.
{"formula": "Ca2Ge", "space_group": "Fm-3m", "property": "effective masses", "method": {"name": "r²SCAN without spin–orbit coupling or phonons, as the bare bands' conductivity masses, averaged over each edge's carriers at 300 K", "program": "The DFT code and BoltzTraP2 26.3.1", "known_error": "In our tests against HSE06 with spin–orbit coupling, r²SCAN's mean masses were 8% off for the electrons of 12 semiconductors and 13% off for the holes of nine, which were mostly too light."}, "notes": ["The distance to the next band is the least at one k-point, among the states within 0.1 eV of the edge.", "Coordinates of k are in the reciprocal axes of the conventional cell."], "caution": "Some of these results are doubtful; see the notes after them.", "structure": {"cell": {"a": 7.172}, "sites": [["Ca", "8c", 0.25, 0.25, 0.25], ["Ge", "4a", 0, 0, 0]], "relaxed_in": "r²SCAN", "starting_structure": "a calculated one from the Materials Project"}, "values": {"electron_mass_mₑ": 0.49, "electron_density_of_states_mass_mₑ": 0.96, "effective_density_of_conduction_states_at_300_K_per_cm3": 2.4e+19, "conduction_bottom_at": "X", "distance_to_the_next_conduction_band_eV": 1.4, "hole_mass_mₑ": 2.1, "hole_density_of_states_mass_mₑ": 20, "effective_density_of_valence_states_at_300_K_per_cm3": 2.2e+21, "valence_top_at": "near k = (0.74, 0.74, 0)", "distance_to_the_next_valence_band_eV": 0.0}, "ground_state": {"method": "r²SCAN", "program": "dft", "energy_above_hull_meV_per_atom": 0, "magnetic_order": "none"}, "notes_on_the_results": {"notes": ["The valence band comes within 0.02 eV of its top at X too.", "HSE06 puts the valence top near k = (0.67, 0.67, 0), so the holes' masses may differ from these.", "The remaining notes are on the crystal's structure and ground state.", "At its size, the gap in r²SCAN is typically 20 to 40% too narrow, by our tests, and can be under half the real one."]}, "run_times": {"this_property": ["r²SCAN single point with band energies, 7 runs (3 atoms, 6×6×6 k-mesh): from 5 s (bands at 29 k-points) to 12 s (bands at 320 k-points) on 4 vCPUs (AMD EPYC), summing to 54 s.", "BoltzTraP2, band interpolation and Boltzmann transport (3 atoms, 4 bands, 585 irreducible k-points): 27 s on 4 vCPUs (AMD EPYC).", "Together these used 5.4 vCPU-minutes."]}}